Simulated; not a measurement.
{"series": "A free film of Hf0.5Zr0.5O2, 6 layers of cations thick, with 4 in each, at its crystal's own lattice, with 2 × (H2O taken up) on each face of the cell, doped with 1 × (1 Si for Hf) in the cell", "what_changes": "the phase and its face", "about": "These values are gathered from the members' own records, and the series may have further members that aren't given here. A pair of members is compared in the methods that have both. The methods disagree on it if two put it in opposite orders, each by more than any stated margin, and it's otherwise too close to tell if one is within that margin. Signs are counted likewise. A percentage is null where the mean size is within the margin. Agreement between methods doesn't show that they're right.", "quantities": [{"quantity": "the segregation energy from the middle to the top layer, in eV for each atom of the first-named dopant", "methods_and_checks": ["Single points, in VASP unless another code is named, on r²SCAN+rVV10 structures that the learned potential PET-MAD searched, at 0 K with static nuclei. One-shot HSE06 is HSE06's energy and levels on r²SCAN+rVV10's orbitals, without self-consistency. Each member is in the lowest form that was found to keep its phase and its dopants' depth, and their sites in those needn't be alike. r²SCAN+rVV10's segregation energies, against 4 estimated from annealed surfaces (Y in ZrO2 and Al2O3, Ca in MgO and Mg in Al2O3): 143% off on average (our mark is 50%), and 3 are too large in size; 4 of 4 have the right sign. This missed our marks. Their trends across dopants, and the solution energies, are unchecked. A search with twice the effort, from another seed, found a lower form, by over 0.05 eV a cell, in 3 of 35 of the dopants' depths that keep their phase. The largest gain was 1.05 eV a cell, or 70% of their mean solution energy."], "members": [{"member": "monoclinic (P2₁/c), (-111)", "note": "Its record lists doubts.", "r²SCAN+rVV10": -1.345, "r²SCAN": -1.253, "PBEsol": -1.343, "LDA": -1.571, "one-shot HSE06": -1.195}, {"member": "tetragonal (P4₂/nmc), (101)", "r²SCAN+rVV10": -0.529, "r²SCAN": -0.532, "PBEsol": -0.388, "LDA": -0.342, "one-shot HSE06": -0.548}], "agreement": {"margin": 0.03, "all methods": {"on_each_member's_sign": {"agree": 2, "disagree": 0}, "on_each_pair's_order": {"agree": 1, "disagree": 0}}, "r²SCAN against r²SCAN+rVV10": {"on_each_member's_sign": {"agree": 2, "disagree": 0}, "on_each_pair's_order": {"agree": 1, "disagree": 0}, "mean_difference": 0.0445, "mean_absolute_difference_as_percent_of_the_mean_size": 5.1, "mean_absolute_difference_in_changes_between_members_as_percent_of_their_mean_size": 11.6}, "PBEsol against r²SCAN+rVV10": {"on_each_member's_sign": {"agree": 2, "disagree": 0}, "on_each_pair's_order": {"agree": 1, "disagree": 0}, "mean_difference": 0.0715, "mean_absolute_difference_as_percent_of_the_mean_size": 7.6, "mean_absolute_difference_in_changes_between_members_as_percent_of_their_mean_size": 17.0}, "LDA against r²SCAN+rVV10": {"on_each_member's_sign": {"agree": 2, "disagree": 0}, "on_each_pair's_order": {"agree": 1, "disagree": 0}, "mean_difference": -0.0195, "mean_absolute_difference_as_percent_of_the_mean_size": 22.0, "mean_absolute_difference_in_changes_between_members_as_percent_of_their_mean_size": 50.6}, "one-shot HSE06 against r²SCAN+rVV10": {"on_each_member's_sign": {"agree": 2, "disagree": 0}, "on_each_pair's_order": {"agree": 1, "disagree": 0}, "mean_difference": 0.0655, "mean_absolute_difference_as_percent_of_the_mean_size": 9.0, "mean_absolute_difference_in_changes_between_members_as_percent_of_their_mean_size": 20.7}}}, {"quantity": "the segregation energy from the middle to the second layer, in eV for each atom of the first-named dopant", "methods_and_checks": ["Single points, in VASP unless another code is named, on r²SCAN+rVV10 structures that the learned potential PET-MAD searched, at 0 K with static nuclei. One-shot HSE06 is HSE06's energy and levels on r²SCAN+rVV10's orbitals, without self-consistency. Each member is in the lowest form that was found to keep its phase and its dopants' depth, and their sites in those needn't be alike. r²SCAN+rVV10's segregation energies, against 4 estimated from annealed surfaces (Y in ZrO2 and Al2O3, Ca in MgO and Mg in Al2O3): 143% off on average (our mark is 50%), and 3 are too large in size; 4 of 4 have the right sign. This missed our marks. Their trends across dopants, and the solution energies, are unchecked. A search with twice the effort, from another seed, found a lower form, by over 0.05 eV a cell, in 3 of 35 of the dopants' depths that keep their phase. The largest gain was 1.05 eV a cell, or 70% of their mean solution energy."], "members": [{"member": "monoclinic (P2₁/c), (-111)", "note": "Its record lists doubts.", "r²SCAN+rVV10": -0.386, "r²SCAN": -0.363, "PBEsol": -0.352, "LDA": -0.463, "one-shot HSE06": -0.387}, {"member": "tetragonal (P4₂/nmc), (101)", "r²SCAN+rVV10": -0.403, "r²SCAN": -0.421, "PBEsol": -0.323, "LDA": -0.275, "one-shot HSE06": -0.416}], "agreement": {"margin": 0.03, "all methods": {"on_each_member's_sign": {"agree": 2, "disagree": 0}, "on_each_pair's_order": {"agree": 0, "disagree": 1}}, "r²SCAN against r²SCAN+rVV10": {"on_each_member's_sign": {"agree": 2, "disagree": 0}, "on_each_pair's_order": {"agree": 0, "disagree": 0, "too_close_to_tell": 1}, "mean_difference": 0.0025, "mean_absolute_difference_as_percent_of_the_mean_size": 5.2, "mean_absolute_difference_in_changes_between_members_as_percent_of_their_mean_size": null}, "PBEsol against r²SCAN+rVV10": {"on_each_member's_sign": {"agree": 2, "disagree": 0}, "on_each_pair's_order": {"agree": 0, "disagree": 0, "too_close_to_tell": 1}, "mean_difference": 0.057, "mean_absolute_difference_as_percent_of_the_mean_size": 14.4, "mean_absolute_difference_in_changes_between_members_as_percent_of_their_mean_size": null}, "LDA against r²SCAN+rVV10": {"on_each_member's_sign": {"agree": 2, "disagree": 0}, "on_each_pair's_order": {"agree": 0, "disagree": 0, "too_close_to_tell": 1}, "mean_difference": 0.0255, "mean_absolute_difference_as_percent_of_the_mean_size": 26.0, "mean_absolute_difference_in_changes_between_members_as_percent_of_their_mean_size": null}, "one-shot HSE06 against r²SCAN+rVV10": {"on_each_member's_sign": {"agree": 2, "disagree": 0}, "on_each_pair's_order": {"agree": 0, "disagree": 0, "too_close_to_tell": 1}, "mean_difference": -0.007, "mean_absolute_difference_as_percent_of_the_mean_size": 1.8, "mean_absolute_difference_in_changes_between_members_as_percent_of_their_mean_size": null}}}, {"quantity": "the segregation energy from the second to the top layer, in eV for each atom of the first-named dopant", "methods_and_checks": ["Single points, in VASP unless another code is named, on r²SCAN+rVV10 structures that the learned potential PET-MAD searched, at 0 K with static nuclei. One-shot HSE06 is HSE06's energy and levels on r²SCAN+rVV10's orbitals, without self-consistency. Each member is in the lowest form that was found to keep its phase and its dopants' depth, and their sites in those needn't be alike. r²SCAN+rVV10's segregation energies, against 4 estimated from annealed surfaces (Y in ZrO2 and Al2O3, Ca in MgO and Mg in Al2O3): 143% off on average (our mark is 50%), and 3 are too large in size; 4 of 4 have the right sign. This missed our marks. Their trends across dopants, and the solution energies, are unchecked. A search with twice the effort, from another seed, found a lower form, by over 0.05 eV a cell, in 3 of 35 of the dopants' depths that keep their phase. The largest gain was 1.05 eV a cell, or 70% of their mean solution energy."], "members": [{"member": "monoclinic (P2₁/c), (-111)", "note": "Its record lists doubts.", "r²SCAN+rVV10": -0.959, "r²SCAN": -0.89, "PBEsol": -0.991, "LDA": -1.108, "one-shot HSE06": -0.808}, {"member": "tetragonal (P4₂/nmc), (101)", "r²SCAN+rVV10": -0.126, "r²SCAN": -0.111, "PBEsol": -0.065, "LDA": -0.067, "one-shot HSE06": -0.132}], "agreement": {"margin": 0.03, "all methods": {"on_each_member's_sign": {"agree": 2, "disagree": 0}, "on_each_pair's_order": {"agree": 1, "disagree": 0}}, "r²SCAN against r²SCAN+rVV10": {"on_each_member's_sign": {"agree": 2, "disagree": 0}, "on_each_pair's_order": {"agree": 1, "disagree": 0}, "mean_difference": 0.042, "mean_absolute_difference_as_percent_of_the_mean_size": 7.7, "mean_absolute_difference_in_changes_between_members_as_percent_of_their_mean_size": 6.5}, "PBEsol against r²SCAN+rVV10": {"on_each_member's_sign": {"agree": 2, "disagree": 0}, "on_each_pair's_order": {"agree": 1, "disagree": 0}, "mean_difference": 0.0145, "mean_absolute_difference_as_percent_of_the_mean_size": 8.6, "mean_absolute_difference_in_changes_between_members_as_percent_of_their_mean_size": 11.2}, "LDA against r²SCAN+rVV10": {"on_each_member's_sign": {"agree": 2, "disagree": 0}, "on_each_pair's_order": {"agree": 1, "disagree": 0}, "mean_difference": -0.045, "mean_absolute_difference_as_percent_of_the_mean_size": 19.2, "mean_absolute_difference_in_changes_between_members_as_percent_of_their_mean_size": 25.0}, "one-shot HSE06 against r²SCAN+rVV10": {"on_each_member's_sign": {"agree": 2, "disagree": 0}, "on_each_pair's_order": {"agree": 1, "disagree": 0}, "mean_difference": 0.0725, "mean_absolute_difference_as_percent_of_the_mean_size": 14.5, "mean_absolute_difference_in_changes_between_members_as_percent_of_their_mean_size": 18.8}}}, {"quantity": "the solution energy in the middle, against the dopants' and the host's own compounds, in eV for each atom of the first-named dopant", "methods_and_checks": ["Single points, in VASP unless another code is named, on r²SCAN+rVV10 structures that the learned potential PET-MAD searched, at 0 K with static nuclei. One-shot HSE06 is HSE06's energy and levels on r²SCAN+rVV10's orbitals, without self-consistency. Each member is in the lowest form that was found to keep its phase and its dopants' depth, and their sites in those needn't be alike. r²SCAN+rVV10's segregation energies, against 4 estimated from annealed surfaces (Y in ZrO2 and Al2O3, Ca in MgO and Mg in Al2O3): 143% off on average (our mark is 50%), and 3 are too large in size; 4 of 4 have the right sign. This missed our marks. Their trends across dopants, and the solution energies, are unchecked. A search with twice the effort, from another seed, found a lower form, by over 0.05 eV a cell, in 3 of 35 of the dopants' depths that keep their phase. The largest gain was 1.05 eV a cell, or 70% of their mean solution energy."], "members": [{"member": "monoclinic (P2₁/c), (-111)", "note": "Its record lists doubts.", "r²SCAN+rVV10": 2.087, "r²SCAN": 2.15, "PBEsol": 1.984, "LDA": 1.919, "one-shot HSE06": 2.241}, {"member": "tetragonal (P4₂/nmc), (101)", "r²SCAN+rVV10": 0.85, "r²SCAN": 0.985, "PBEsol": 0.765, "LDA": 0.583, "one-shot HSE06": 1.133}], "agreement": {"margin": 0.03, "all methods": {"on_each_member's_sign": {"agree": 2, "disagree": 0}, "on_each_pair's_order": {"agree": 1, "disagree": 0}}, "r²SCAN against r²SCAN+rVV10": {"on_each_member's_sign": {"agree": 2, "disagree": 0}, "on_each_pair's_order": {"agree": 1, "disagree": 0}, "mean_difference": 0.099, "mean_absolute_difference_as_percent_of_the_mean_size": 6.7, "mean_absolute_difference_in_changes_between_members_as_percent_of_their_mean_size": 5.8}, "PBEsol against r²SCAN+rVV10": {"on_each_member's_sign": {"agree": 2, "disagree": 0}, "on_each_pair's_order": {"agree": 1, "disagree": 0}, "mean_difference": -0.094, "mean_absolute_difference_as_percent_of_the_mean_size": 6.4, "mean_absolute_difference_in_changes_between_members_as_percent_of_their_mean_size": 1.5}, "LDA against r²SCAN+rVV10": {"on_each_member's_sign": {"agree": 2, "disagree": 0}, "on_each_pair's_order": {"agree": 1, "disagree": 0}, "mean_difference": -0.218, "mean_absolute_difference_as_percent_of_the_mean_size": 14.8, "mean_absolute_difference_in_changes_between_members_as_percent_of_their_mean_size": 8.0}, "one-shot HSE06 against r²SCAN+rVV10": {"on_each_member's_sign": {"agree": 2, "disagree": 0}, "on_each_pair's_order": {"agree": 1, "disagree": 0}, "mean_difference": 0.218, "mean_absolute_difference_as_percent_of_the_mean_size": 14.9, "mean_absolute_difference_in_changes_between_members_as_percent_of_their_mean_size": 10.4}}}, {"quantity": "the solution energy in the top layer, against the dopants' and the host's own compounds, in eV for each atom of the first-named dopant", "methods_and_checks": ["Single points, in VASP unless another code is named, on r²SCAN+rVV10 structures that the learned potential PET-MAD searched, at 0 K with static nuclei. One-shot HSE06 is HSE06's energy and levels on r²SCAN+rVV10's orbitals, without self-consistency. Each member is in the lowest form that was found to keep its phase and its dopants' depth, and their sites in those needn't be alike. r²SCAN+rVV10's segregation energies, against 4 estimated from annealed surfaces (Y in ZrO2 and Al2O3, Ca in MgO and Mg in Al2O3): 143% off on average (our mark is 50%), and 3 are too large in size; 4 of 4 have the right sign. This missed our marks. Their trends across dopants, and the solution energies, are unchecked. A search with twice the effort, from another seed, found a lower form, by over 0.05 eV a cell, in 3 of 35 of the dopants' depths that keep their phase. The largest gain was 1.05 eV a cell, or 70% of their mean solution energy."], "members": [{"member": "monoclinic (P2₁/c), (-111)", "note": "Its record lists doubts.", "r²SCAN+rVV10": 0.743, "r²SCAN": 0.897, "PBEsol": 0.642, "LDA": 0.348, "one-shot HSE06": 1.045}, {"member": "tetragonal (P4₂/nmc), (101)", "r²SCAN+rVV10": 0.321, "r²SCAN": 0.453, "PBEsol": 0.377, "LDA": 0.241, "one-shot HSE06": 0.585}], "agreement": {"margin": 0.03, "all methods": {"on_each_member's_sign": {"agree": 2, "disagree": 0}, "on_each_pair's_order": {"agree": 1, "disagree": 0}}, "r²SCAN against r²SCAN+rVV10": {"on_each_member's_sign": {"agree": 2, "disagree": 0}, "on_each_pair's_order": {"agree": 1, "disagree": 0}, "mean_difference": 0.143, "mean_absolute_difference_as_percent_of_the_mean_size": 26.9, "mean_absolute_difference_in_changes_between_members_as_percent_of_their_mean_size": 5.2}, "PBEsol against r²SCAN+rVV10": {"on_each_member's_sign": {"agree": 2, "disagree": 0}, "on_each_pair's_order": {"agree": 1, "disagree": 0}, "mean_difference": -0.0225, "mean_absolute_difference_as_percent_of_the_mean_size": 14.8, "mean_absolute_difference_in_changes_between_members_as_percent_of_their_mean_size": 37.2}, "LDA against r²SCAN+rVV10": {"on_each_member's_sign": {"agree": 2, "disagree": 0}, "on_each_pair's_order": {"agree": 1, "disagree": 0}, "mean_difference": -0.238, "mean_absolute_difference_as_percent_of_the_mean_size": 44.6, "mean_absolute_difference_in_changes_between_members_as_percent_of_their_mean_size": 74.6}, "one-shot HSE06 against r²SCAN+rVV10": {"on_each_member's_sign": {"agree": 2, "disagree": 0}, "on_each_pair's_order": {"agree": 1, "disagree": 0}, "mean_difference": 0.283, "mean_absolute_difference_as_percent_of_the_mean_size": 53.2, "mean_absolute_difference_in_changes_between_members_as_percent_of_their_mean_size": 9.0}}}, {"quantity": "the change in the top's vacuum level over the bottom's, with the dopants in the top layer, in eV", "methods_and_checks": ["Single points, in VASP unless another code is named, on r²SCAN+rVV10 structures that the learned potential PET-MAD searched, at 0 K with static nuclei. One-shot HSE06 is HSE06's energy and levels on r²SCAN+rVV10's orbitals, without self-consistency. Each member is in the lowest form that was found to keep its phase and its dopants' depth, and their sites in those needn't be alike. It hasn't been checked against measurements. A search with twice the effort, from another seed, found a lower form, by over 0.05 eV a cell, in 3 of 35 of the dopants' depths that keep their phase. The largest gain was 1.05 eV a cell, or 70% of their mean solution energy. With hydrogen on the faces, the levels depend on which of several nearly tied arrangements is lowest. In 33 of our first 94 watered films with several forms, those within 0.1 eV of each other differed by over 0.5 eV in the vacuum's step, and by up to 1.9 eV, or 30% of an ionisation energy. A doped film often has several nearly tied forms, and which is lowest can change the vacuum's step by 1 eV, or as much as its whole size."], "members": [{"member": "monoclinic (P2₁/c), (-111)", "note": "Its record lists doubts.", "r²SCAN+rVV10": -0.3, "r²SCAN": -0.3, "PBEsol": -0.28, "LDA": -0.28}, {"member": "tetragonal (P4₂/nmc), (101)", "r²SCAN+rVV10": -0.21, "r²SCAN": -0.21, "PBEsol": -0.2, "LDA": -0.21}], "agreement": {"margin": 0.05, "all methods": {"on_each_member's_sign": {"agree": 2, "disagree": 0}, "on_each_pair's_order": {"agree": 1, "disagree": 0}}, "r²SCAN against r²SCAN+rVV10": {"on_each_member's_sign": {"agree": 2, "disagree": 0}, "on_each_pair's_order": {"agree": 1, "disagree": 0}, "mean_difference": 0.0, "mean_absolute_difference_as_percent_of_the_mean_size": 0.0, "mean_absolute_difference_in_changes_between_members_as_percent_of_their_mean_size": 0.0}, "PBEsol against r²SCAN+rVV10": {"on_each_member's_sign": {"agree": 2, "disagree": 0}, "on_each_pair's_order": {"agree": 1, "disagree": 0}, "mean_difference": 0.015, "mean_absolute_difference_as_percent_of_the_mean_size": 5.9, "mean_absolute_difference_in_changes_between_members_as_percent_of_their_mean_size": 11.1}, "LDA against r²SCAN+rVV10": {"on_each_member's_sign": {"agree": 2, "disagree": 0}, "on_each_pair's_order": {"agree": 1, "disagree": 0}, "mean_difference": 0.01, "mean_absolute_difference_as_percent_of_the_mean_size": 3.9, "mean_absolute_difference_in_changes_between_members_as_percent_of_their_mean_size": 22.2}}}]}